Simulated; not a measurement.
{"formula": "TlPu3Br8", "space_group": "R-3m", "property": "magnetic ground state among collinear orders", "method": {"name": "r²SCAN+rVV10", "program": "dft", "known_error": "On compounds of Ce, Yb and the actinides in our tests, it told rightly whether a magnet has a net moment or is an antiferromagnet in 29 of 41, and gave moments to 30 of 43 that have no magnetic order."}, "notes": ["The moments are spins alone, and a site's is that within a sphere whose radius is about 0.4 of its atom's shortest bond.", "A label such as Br1 counts that element's sites, in the structure's order.", "The values with spin–orbit coupling rest on a further run, with no atom moved and the spins started along c. All the others leave it out. A small change in an actinide's spin doesn't show that the coupling matters little.", "The polarisation is averaged over about 0.1 eV.", "A partly filled 5f shell has several states in r²SCAN, and a calculation can end in one that is up to 0.1 eV per atom above the lowest, with another gap and another ranking of the magnetic orders. In our tests, r²SCAN's volumes for metals with moments on plutonium ran from 6% too small to 10% too large.", "The moments on plutonium are the spins alone, without the orbital moment, which opposes the spin and is usually as large or larger. The real moments on plutonium, and their order, may be quite different, and in many such metals they vanish. With five 5f electrons plutonium's real moment is about 1 μB at most, and with six it is zero, so a larger spin here doesn't mean a larger real moment.", "Without a U, r²SCAN+rVV10 can turn an insulating oxide or halide with moments into a metal.", "r²SCAN+rVV10 can give a metal moments that are too large, or that the real one lacks, and can choose the wrong order."], "caution": "Some of these results are doubtful; see the notes after them.", "structure": {"cell": {"a": 8.575, "c": 23.081}, "sites": [["Tl", "3a", 0, 0, 0], ["Pu", "9d", 0.5, 0, 0.5], ["Br", "6c", 0, 0, 0.2395], ["Br", "18h", 0.1631, 0.8369, 0.0956]], "relaxed_in": "r²SCAN+rVV10", "starting_structure": "a calculated one from the Alexandria database"}, "values": {"magnetic_order": "ferromagnetic", "kind_of_order_is_decided_in_this_method": false, "net_moment_μB_per_formula_unit": 17.0, "magnetisation_T": 0.4, "site_moments_μB": {"Pu": 5.3, "Br1": -0.03}, "spin_polarisation_at_fermi_level_percent": 100, "whole_band_gap_of_the_insulating_spin_eV": 4.54, "with_spin_orbit": {"sizes_of_spin_moments_μB": {"Pu": 5.12}, "net_spin_moment_μB_per_formula_unit": 16.58}, "without_it_on_the_same_k_points": {"sizes_of_spin_moments_μB": {"Pu": 5.3}, "net_spin_moment_μB_per_formula_unit": 17.0}, "list_of_orders": [{"order": "parallel spins", "energy_meV_per_magnetic_atom": 0}, {"order": "spins opposed in none of the Pu–Pu pairs at 4.29 Å and all at 8.08 Å", "energy_meV_per_magnetic_atom": 6.8}, {"order": "spins opposed in 1/3 of the Pu–Pu pairs at 4.29 Å and 1/3 at 8.08 Å", "energy_meV_per_magnetic_atom": 14.0}, {"order": "spins opposed in 1/3 of the Pu–Pu pairs at 4.29 Å and 1/6 at 8.08 Å", "energy_meV_per_magnetic_atom": 14.6}]}, "ground_state": {"method": "r²SCAN+rVV10", "program": "dft", "energy_above_hull_meV_per_atom": 101}, "notes_on_the_results": {"notes": ["By their coarse meshes of k-points, the list's energies can be several meV off.", "The magnetic order is undecided, since the lowest states are too close to rank with confidence. One of them has opposed spins and no net moment, and the values are for another.", "This is the lowest state found from six collinear starts. The list's distances and energies, per Pu, are from rougher runs with fewer k-points, on the structure relaxed from parallel spins. With the full k-points, and relaxed only where that promised a gain, the best other state lies 0.1 meV per Pu higher. The list leaves out further states, from +28 up.", "It is a half-metal, with its gap in the minority spin. DFT can miss strong correlation in the 5f bands of plutonium, so the real states at the Fermi level may be quite different."]}}